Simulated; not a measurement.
{"formula": "La2Pd3AuP4", "space_group": "P-4m2", "property": "plasma frequency and Fermi velocity", "method": {"name": "r²SCAN", "program": "The DFT code and BoltzTraP2 26.3.1", "known_error": "In our tests on 28 metals, its plasma frequencies missed the measured ones by 13% in the median and were mostly too high, most of all in the magnets Fe and FeSn, at 1.7 and 2.6 times the measured."}, "notes": ["BoltzTraP2 interpolated the bands from 4807 irreducible k-points. The sums over the Fermi surface are at 300 K, without spin–orbit coupling. The plasma frequency is Drude's, unscreened. All electrons are taken to have one mean free path λ, which isn't calculated. Correlations that make electrons heavier are left out."], "structure": {"cell": {"a": 4.38, "c": 9.618}, "sites": [["La", "2g", 0, 0.5, 0.2579], ["Pd", "1a", 0, 0, 0], ["Pd", "2g", 0, 0.5, 0.6093], ["Au", "1b", 0.5, 0.5, 0], ["P", "1c", 0.5, 0.5, 0.5], ["P", "1d", 0, 0, 0.5], ["P", "2g", 0, 0.5, 0.8612]], "relaxed_in": "r²SCAN", "starting_structure": "a calculated one from the Alexandria database"}, "values": {"plasma_frequency_eV": 3.38, "rms_fermi_velocity_1e5_m_per_s": 5.23, "resistivity_times_mean_free_path_1e-16_ohm_m2": 23.7, "lowest_plasma_frequency_eV": 2.55, "highest_plasma_frequency_eV": 3.73, "resistivity_times_mean_free_path_along_best_axis_1e-16_ohm_m2": 19.5, "resistivity_times_mean_free_path_along_worst_axis_1e-16_ohm_m2": 41.7}, "ground_state": {"method": "r²SCAN", "program": "dft", "energy_above_hull_meV_per_atom": 56, "magnetic_order": "none"}, "notes_on_the_results": {"notes": ["The plasma frequency is 3.73 eV in the ab plane and 2.55 along c, with a root mean square of 3.38. On their own k-mesh, these sums have 0.29 states per eV and atom at the Fermi level.", "The resistivity times λ is 19.5 × 10⁻¹⁶ Ω m² in the ab plane and 41.7 along c, with a harmonic mean of 23.7."]}, "run_times": {"this_property": ["r²SCAN single point with band energies (10 atoms, 256 k-points, bands at 50 k-points): 37 s on 4 vCPUs (Intel Xeon).", "r²SCAN single point with band energies, 14 runs (10 atoms, 256 k-points): from 8 s (bands at 126 k-points) to 64 s (bands at 1,202 k-points) on 16 vCPUs, summing to 7.8 min.", "BoltzTraP2, band interpolation and Boltzmann transport, 5 runs (10 atoms, 6 bands): from 3 s (50 irreducible k-points) to 21 s (1,771 irreducible k-points) on 4 vCPUs (AMD EPYC), summing to 38 s.", "BoltzTraP2, band interpolation and Boltzmann transport (10 atoms, 6 bands, 4,807 irreducible k-points): 1.8 min on 32 vCPUs (AMD EPYC).", "Together these used 3.1 vCPU-hours."]}}